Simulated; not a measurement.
{"formula": "Be3N2", "space_group": "P6_3/mmc", "property": "orbital make-up of the electronic states", "method": {"name": "r²SCAN, with Löwdin's projections of the states", "program": "our DFT code", "known_error": "In our tests on 61 crystals, our DFT code and VASP agreed within 0.05 eV on a centre and 1 point on a share nine times in ten, but another choice of orbitals often changes a share by 10 to 60% of itself, and typically moves a centre by 0.1 eV, or by 0.3 for an early metal's d and 0.7 for a metal's p."}, "notes": ["Our DFT code projects the states on free atoms' orbitals, made orthogonal by Löwdin's method, and our own script averages over energy, so counts and shares are approximate.", "A shell's centre is the mean energy of the middle 80% of its filled states, over all its element's atoms, and its marks are the means around their 10% and 90% points. Its count includes its share of the bonds, so a formally empty shell has one too.", "What a shell has below the lowest energy that is counted, as in the 2s bands of N, O and F, is left out, so its count can be short.", "Energies are from the valence-band top, and states are counted down to −12 eV. A shell may have gaps between its marks, so its centre is a mean and needn't be a level. Weight in a distant band can pull a mark far out, and the centre too.", "The shares of the highest filled and the lowest empty state are means over any states that are degenerate with them. Those within 0.3 eV can differ, since a flatter band nearby can outweigh that state.", "The remaining notes are on the crystal's structure and ground state.", "A real form can lie above another if it is made at high pressure or temperature. DFT can also misrank two forms, as r²SCAN puts rutile above anatase, and hcp Co above bcc.", "The gap in r²SCAN is typically 20 to 30% too narrow, by our tests."], "caution": "Some of these results are doubtful; see the notes after them.", "structure": {"cell": {"a": 2.836, "c": 9.727}, "sites": [["Be", "2b", 0, 0, 0.25], ["Be", "4f", "1/3", "2/3", 0.0782], ["N", "2a", 0, 0, 0], ["N", "2c", "1/3", "2/3", 0.25]], "relaxed_in": "r²SCAN", "starting_structure": "a calculated one from the Materials Project"}, "values": {"filled_shells": {"N 2p": {"electrons_per_atom": 4.4, "centre_eV": -3.19, "lower_mark_eV": -6.2, "upper_mark_eV": -1.0}}, "shares_within_0.3_eV_of_the_valence_band_top_percent": {"N 2p": 92, "the rest": 8}, "shares_within_0.3_eV_of_the_conduction_band_bottom_percent": {"N 2p": 3, "the rest": 97}, "shares_of_the_highest_filled_state_percent": {"N 2p": 94, "the rest": 6}, "shares_of_the_lowest_empty_state_percent": {"N 2p": 1, "the rest": 99}}, "ground_state": {"method": "r²SCAN", "program": "our DFT code", "energy_above_hull_meV_per_atom": 31, "magnetic_order": "none"}, "notes_on_the_results": {"notes": ["The rest of the states lies in shells that aren't named, such as most elements' outer s, or in no orbital, as between the atoms. At the conduction-band bottom it is so large that the named shells are a poor description.", "The remaining notes are on the crystal's structure and ground state.", "The crystal lies 31 meV per atom above another structure of this formula, a measured one (COD 7222775) in space group Ia-3."]}, "run_times": {"this_property": ["Our DFT code, r²SCAN single point with density of states (10 atoms, 300 k-points, 2,904-point k-mesh for the density of states): 10 s on 4 vCPUs (AMD EPYC)."]}}